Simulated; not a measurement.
{"formula": "La2O2(SO4)", "space_group": "C2/c", "property": "relaxed structure and ground state", "method": {"name": "RPBE", "program": "dft", "in_general": "The crystal is relaxed with density functional theory in a plane-wave PAW code, using RPBE, a GGA functional, with spin. DFT starts from a learned potential's guess (PET-MAD or PET-OMat) where that lies near the starting structure, and from the starting structure too where the guess goes far. A few collinear magnetic orders are tried wherever a moment survives, and the relaxation keeps the starting symmetry unless such an order lowers it. All this is at 0 K, for perfectly ordered crystals, without zero-point energy, spin–orbit coupling, a Hubbard U or long-range dispersion forces."}, "structure": {"cell": {"a": 14.644, "b": 4.376, "c": 8.571, "beta": 107.2}, "sites": [["La", "8f", 0.169, 0.0032, 0.0843], ["S", "4e", 0, 0.4356, 0.25], ["O", "8f", 0.0006, 0.234, 0.3932], ["O", "8f", 0.0887, 0.3742, 0.7937], ["O", "8f", 0.2482, 0.4868, 0.6242]], "relaxed_in": "RPBE", "starting_structure": "a calculated one from the Materials Project", "before_relaxation": {"space_group": "C2/c", "cell": {"a": 14.371, "b": 4.28, "c": 8.373, "beta": 107.07}, "sites": [["La", "8f", 0.1673, 0.0059, 0.0836], ["S", "4e", 0, 0.442, 0.25], ["O", "8f", 0.0009, 0.2387, 0.3939], ["O", "8f", 0.0887, 0.3661, 0.7932], ["O", "8f", 0.2473, 0.4868, 0.6236]]}}, "values": {"volume_Å3_per_atom": 14.57, "density_g_per_cm3": 5.14, "formation_energy_eV_per_atom": -2.531, "band_gap_eV": 4.6, "least_direct_gap_eV": 4.73, "magnetic_order": "none"}, "notes_on_the_results": {"notes": ["Relaxed La₂O₂(SO₄): space group C2/c, 18 atoms in the primitive cell, 14.57 Å³ per atom, 5.14 g/cm³", "Neighbours: La has 8 O at 2.41 to 2.93 Å [1 more O at 3.43 Å]. S has 4 O (2 at 1.49 and 2 at 1.51 Å). O1 has 1 S at 1.51 Å and 2 La at 2.73 and 2.74 Å. O2 has 1 S at 1.49 Å and 2 La at 2.91 and 2.93 Å. O3 has 4 La at 2.41 to 2.49 Å. The shortest La–La distance is 3.80 Å.", "Formation energy: −2.531 eV per atom, from double hcp La (space group P6_3/mmc), orthorhombic S₈ (space group Fddd) and O₂ molecules.", "Magnetism: no moments survive from a start with parallel spins.", "Band gap (RPBE): 4.60 eV, indirect, from a point near k = (0.44, 0.31, −0.33) to Γ. The least direct gap is 4.73 eV, at a point near k = (0.27, 0.27, −0.37). Here k is in the reciprocal axes of the conventional cell."]}, "run_times": {"this_calculation": ["RPBE single point, 2 runs (18 atoms): 32 s (36 k-points, spin-polarised) and 46 s (144 k-points) on 4 vCPUs (Intel Xeon).", "RPBE relaxation (18 atoms, 36 k-points, 7 steps): 31 s on 4 vCPUs (Intel Xeon).", "RPBE single point with band energies (18 atoms, 36 k-points, bands at 99 k-points): 7 s on 16 vCPUs (AMD EPYC).", "RPBE single point with band energies, 2 runs (18 atoms, 36 k-points): 12 s (bands at 50 k-points) and 17 s (bands at 15 k-points) on 4 vCPUs.", "Together these used 11 vCPU-minutes."]}}